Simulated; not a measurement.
{"formula": "La2(HPO3)3·H2O", "space_group": "C2/c", "property": "effective masses", "method": {"name": "r²SCAN without spin–orbit coupling or phonons, as the bare bands' conductivity masses, averaged over each edge's carriers at 300 K", "program": "The DFT code and BoltzTraP2 26.3.1"}, "notes": ["A carrier's mass is the harmonic mean over directions.", "The distance to the next band is the least at one k-point, among the states within 0.1 eV of the edge.", "A density-of-states mass gives the effective density of states at 300 K, and can lie under the conductivity mass where a band isn't parabolic.", "Values are capped at 50 mₑ. A heavier mass is only rough, and the interpolation's noise can make it far too light.", "Coordinates of k are in the reciprocal axes of the conventional cell.", "The remaining notes are on the crystal's structure and ground state.", "The gap in r²SCAN is typically 20 to 30% too narrow, by our tests."], "caution": "Some of these results are doubtful; see the notes after them.", "values": {"electron_mass_mₑ": "over 50", "electron_masses_by_direction_mₑ": {"at 2° from c": 36, "along b": "over 50", "at 2° from the normal to the bc plane": "over 50"}, "electron_density_of_states_mass_mₑ": 22, "effective_density_of_conduction_states_at_300_K_per_cm3": 2.6e+21, "conduction_bottom_at": "Γ", "distance_to_the_next_conduction_band_eV": 0.0, "hole_mass_mₑ": 27, "hole_masses_by_direction_mₑ": {"along b": 11, "at 4° from the normal to the ab plane": "over 50", "at 4° from a": "over 50"}, "hole_density_of_states_mass_mₑ": 17, "effective_density_of_valence_states_at_300_K_per_cm3": 1.8e+21, "valence_top_at": "near k = (1, 0.16, 0)", "distance_to_the_next_valence_band_eV": 0.0}, "structure": {"cell": {"a": 20.885, "b": 6.71, "c": 14.149, "beta": 101.34}, "sites": [["La", "8f", 0.1132, 0.116, 0.1555], ["La", "8f", 0.2167, 0.0004, 0.9159], ["H", "8f", 0.0036, 0.4034, 0.1759], ["H", "8f", 0.0328, 0.2676, 0.8621], ["H", "8f", 0.0609, 0.4437, 0.673], ["H", "8f", 0.092, 0.4125, 0.4642], ["H", "8f", 0.1719, 0.366, 0.7579], ["P", "8f", 0.0598, 0.0775, 0.8822], ["P", "8f", 0.1332, 0.3697, 0.5529], ["P", "8f", 0.2161, 0.4933, 0.8149], ["O", "8f", 0.0049, 0.0701, 0.377], ["O", "8f", 0.0501, 0.4235, 0.1953], ["O", "8f", 0.0944, 0.254, 0.6146], ["O", "8f", 0.1037, 0.0399, 0.8082], ["O", "8f", 0.1072, 0.0895, 0.9798], ["O", "8f", 0.1607, 0.4318, 0.0976], ["O", "8f", 0.1807, 0.3108, 0.3215], ["O", "8f", 0.1921, 0.2529, 0.5322], ["O", "8f", 0.2243, 0.0178, 0.7331], ["O", "8f", 0.2361, 0.3807, 0.912]], "relaxed_in": "r²SCAN", "starting_structure": "a calculated one from the Materials Project"}, "ground_state": {"method": "r²SCAN", "program": "dft", "energy_above_hull_meV_per_atom": 31, "magnetic_order": "none"}, "notes_on_the_results": {"notes": ["The conduction band comes within 0.02 eV of its bottom at a point near k = (0.17, 0.17, 0) too.", "Electrons, whose edge lies at Γ: 35.6 mₑ at 2° from c, 120 along b and 470 at 2° from the normal to the bc plane, with a harmonic mean of 78. Their band comes within 0.02 eV of that edge at a point near k = (0.17, 0.17, 0), where the gap counts as direct. Their density-of-states mass, with all bands and valleys, is 22.3 mₑ. At the edge's own wavevector, the next band lies 0.04 eV higher. Among the states within 0.1 eV of the edge, that vertical distance falls to zero.", "The valence band comes within 0.02 eV of its top at a point near k = (0.17, 0.17, 0) too.", "Holes, whose edge lies at a point near k = (1, 0.16, 0): 10.8 mₑ along b, 68 at 4° from the normal to the ab plane and 200 at 4° from a, with a harmonic mean of 26.6. Their band comes within 0.02 eV of that edge at a point near k = (0.17, 0.17, 0), where the gap counts as direct. Their density-of-states mass, with all bands and valleys, is 17.2 mₑ. At the edge's own wavevector, the next band lies 0.02 eV lower. Among the states within 0.1 eV of the edge, that vertical distance falls to zero.", "HSE06 puts the conduction bottom near k = (1, 0.33, 0), so the electrons' masses may differ from these.", "The interpolation failed our checks on a uniform k-mesh of 60 points, so these masses are from one of 160, with any finer points near the band edges.", "A check of the slopes at some points suggests that the interpolation makes the electrons about 10% too heavy."], "on_the_method": {"known_error": "We have no test on bands as narrow as its electrons' and holes', whose masses depend strongly on the functional, and whose real carriers often hop as small polarons."}}, "run_times": {"this_property": ["r²SCAN single point with band energies, 17 runs (80 atoms, 12 k-points): from 22 s (bands at 1 k-point) to 26 min (bands at 160 k-points) on 16 vCPUs, summing to 3.0 h.", "BoltzTraP2, band interpolation and Boltzmann transport, 2 runs (80 atoms, 62 bands): 7 s (126 irreducible k-points) and 16 s (556 irreducible k-points) on 4 vCPUs (AMD EPYC).", "Together these used 49 vCPU-hours."]}}